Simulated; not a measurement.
{"formula": "U2Re2C3", "space_group": "C2/m", "property": "altermagnetism and spin splitting", "method": {"name": "r²SCAN", "program": "dft", "known_error": "Its classing of a given order agreed with a second analysis for all 137 antiferromagnets in our tests, so it is as sure as the calculated order and structure."}, "notes": ["The values leave out spin–orbit coupling.", "The remaining notes are on the crystal's structure and ground state.", "A partly filled 5f shell has several states in r²SCAN, and a calculation can end in one that is up to 0.1 eV per atom above the lowest, with another gap and another ranking of the magnetic orders. In our tests, r²SCAN's volumes for metals with moments on uranium ran from 4% too small to 7% too large. In our tests against measurement, r²SCAN bound uranium's carbides too weakly, by 0.05 to 0.3 eV per atom, and most where they have least carbon.", "The moments on uranium are the spins alone, without the orbital moment, which opposes the spin and is usually as large or larger. The real moments on uranium, and their order, may be quite different, and in many such metals they vanish.", "DFT can miss strong correlation in the 5f bands of uranium, so the real states at the Fermi level may be quite different.", "r²SCAN can give a metal moments that are too large, or that the real one lacks, and can choose the wrong order."], "caution": "The crystal's structure or ground state is in some doubt; see the notes after the results.", "values": {"is_altermagnet": false, "largest_spin_moment_within_a_sphere_μB": 1.55}, "structure": {"cell": {"a": 11.414, "b": 3.116, "c": 5.662, "beta": 104.42}, "sites": [["U", "4i", 0.3982, 0, 0.6674], ["Re", "4i", 0.1564, 0, 0.8823], ["C", "2a", 0, 0, 0], ["C", "4i", 0.2569, 0, 0.2589]], "relaxed_in": "r²SCAN", "starting_structure": "a calculated one from the Materials Project"}, "ground_state": {"method": "r²SCAN", "program": "dft", "energy_above_hull_meV_per_atom": 109, "magnetic_order": "antiferromagnetic"}, "notes_on_the_results": {"notes": ["In the calculated order, spins are parallel out to 3.12 Å, and opposed in all of the U–U pairs at 3.34 Å and in none at 3.78 Å. The real crystal's pattern can be another.", "It isn't an altermagnet, since a translation takes one spin's atoms to the other's, which makes the two spins' bands the same at every k-point. None of the orders that were searched is one.", "The remaining notes are on the crystal's structure and ground state.", "The crystal lies 109 meV per atom above another structure of this formula, one from the Materials Project in space group C2/m too but with its atoms arranged differently."]}}